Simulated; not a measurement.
{"material": "amorphous Sn₀.₆Ta₀.₄O₂.₂ on GaN", "family": "amorphous insulators on GaN and silicon carbide", "design": {"channel": "GaN", "host": "Sn", "guest": "Ta", "share": 0.4, "nitrogen": 0}, "what": "one periodic stack of amorphous Sn₀.₆Ta₀.₄O₂.₂ and GaN(0001), with two interfaces", "formula": "Ga120Sn21Ta14H18N120O86", "method": "Quenched from the melt with the learned potential PET-MAD, and partly relaxed in r²SCAN with the channel's inner planes held. The barriers use this stack's line-up, HSE06 edges for the channel, and dielectric-dependent PBE0 edges for the vibrating glass. The channel is two mirrored halves, whose backs are capped with hydrogen and face each other across a gap.", "check_against_measurements": {"summary": "Barriers for holes were compared with 18 photoemission values from three groups, mostly of simple oxides on GaN. A change of insulator within one group's values was 0.63 eV off, against 1.03 eV for predicting no change, but among the metal oxides alone it was hardly better than predicting no change. Barriers for electrons failed the same check (1.6 eV off, no better than no change), and oxynitrides, the interface's own dipole and the other properties are unchecked.", "properties": {"barrier for holes": {"bar": "missed, with an error in a change of 0.63 eV, where 0.5 was allowed and predicting no change gives 1.03", "least_change_taken_as_resolved": "0.65 eV"}}, "failed": {"barrier for electrons": "an error in a change of 1.63 eV, against a bar of 0.50 and 1.60 for predicting no change"}}, "known_limit": "Against 12 measured cases on GaN and SiC, ten of this method's conduction edges were within about 0.8 eV, as often high as low. MgO's was about 3 eV too low, and that of an oxide of Al and Ti 1.5 eV too high. So a change in the barrier for electrons between insulators was no better than predicting none.", "caveats": ["By our own rule, a cell is partly crystallised if its cations' strongest Bragg peak is over half a perfect crystal's. Glassy ones have 0.15 to 0.4 of it, and some lie between.", "The hybrid's gaps of these glasses can miss those of real films by about 2 eV either way. Silica's is 9.9 eV against a measured 8.9 (Afanas'ev and Stesmans, 2000), and MgO's barriers on GaN are 2.3 eV for holes and 0.1 for electrons, against a measured 1.2 and 2.8 (Supardan and colleagues, 2019)."], "quench_ps": 13.8, "partly_crystallised": false, "strongest_bragg_peak_of_the_cations": 0.252, "barriers_ev": {"electrons": 0.01, "holes": 1.269}, "r2scan_gap_at_one_k_point_ev": 1.818, "largest_force_left_ev_angstrom": 0.075, "structure_from_learned_potential": {"lattice_angstrom": [[9.567, 5.524, 0.0], [-9.567, 5.524, 0.0], [0.0, 0.0, 47.867]], "sites_fractional": [["Ga", 0.9992, 0.501, 0.5862], ["Ga", 0.1684, 0.8342, 0.5866], ["Ga", 0.0042, 0.0058, 0.5871], ["Ga", 0.166, 0.3369, 0.5846], ["Ga", 0.3349, 0.6665, 0.5874], ["Ga", 0.3345, 0.1674, 0.5841], ["Ga", 0.5003, 0.5007, 0.5862], ["Ga", 0.674, 0.8347, 0.5879], ["Ga", 0.4984, 0.998, 0.5866], ["Ga", 0.6647, 0.3324, 0.5852], ["Ga", 0.837, 0.6712, 0.5871], ["Ga", 0.8368, 0.1681, 0.586], ["N", 0.1682, 0.6661, 0.5733], ["N", 0.3331, 0.9977, 0.5721], ["N", 0.1687, 0.1706, 0.5725], ["N", 0.3341, 0.5029, 0.5724], ["N", 0.504, 0.8326, 0.5744], ["N", 0.5013, 0.3352, 0.5719], ["N", 0.6695, 0.6673, 0.5732], ["N", 0.8364, 0.0024, 0.5727], ["N", 0.6663, 0.164, 0.5731], ["N", 0.8322, 0.5017, 0.5731], ["N", 0.0042, 0.8383, 0.5732], ["N", 0.9994, 0.3367, 0.5718], ["Ga", 0.1671, 0.6664, 0.5324], ["Ga", 0.3332, 0.999, 0.5318], ["Ga", 0.1663, 0.1667, 0.5318], ["Ga", 0.3337, 0.5008, 0.532], ["Ga", 0.5009, 0.833, 0.5329], ["Ga", 0.5005, 0.3341, 0.5316], ["Ga", 0.6674, 0.6669, 0.5325], ["Ga", 0.8337, 0.0001, 0.5323], ["Ga", 0.6666, 0.1658, 0.5322], ["Ga", 0.8332, 0.5006, 0.5322], ["Ga", 0.0007, 0.8343, 0.5324], ["Ga", 0.9996, 0.3339, 0.5316], ["N", 0.0, 0.5, 0.5185], ["N", 0.1667, 0.8333, 0.5185], ["N", 0.0, 0.0, 0.5185], ["N", 0.1667, 0.3333, 0.5185], ["N", 0.3333, 0.6667, 0.5185], ["N", 0.3333, 0.1667, 0.5185], ["N", 0.5, 0.5, 0.5185], ["N", 0.6667, 0.8333, 0.5185], ["N", 0.5, 0.0, 0.5185], ["N", 0.6667, 0.3333, 0.5185], ["N", 0.8333, 0.6667, 0.5185], ["N", 0.8333, 0.1667, 0.5185], ["Ga", 0.0, 0.5, 0.4776], ["Ga", 0.1667, 0.8333, 0.4776], ["Ga", 0.0, 0.0, 0.4776], ["Ga", 0.1667, 0.3333, 0.4776], ["Ga", 0.3333, 0.6667, 0.4776], ["Ga", 0.3333, 0.1667, 0.4776], ["Ga", 0.5, 0.5, 0.4776], ["Ga", 0.6667, 0.8333, 0.4776], ["Ga", 0.5, 0.0, 0.4776], ["Ga", 0.6667, 0.3333, 0.4776], ["Ga", 0.8333, 0.6667, 0.4776], ["Ga", 0.8333, 0.1667, 0.4776], ["N", 0.1667, 0.6667, 0.4643], ["N", 0.3333, 1.0, 0.4643], ["N", 0.1667, 0.1667, 0.4643], ["N", 0.3333, 0.5, 0.4643], ["N", 0.5, 0.8333, 0.4643], ["N", 0.5, 0.3333, 0.4643], ["N", 0.6667, 0.6667, 0.4643], ["N", 0.8333, 1.0, 0.4643], ["N", 0.6667, 0.1667, 0.4643], ["N", 0.8333, 0.5, 0.4643], ["N", 0.0, 0.8333, 0.4643], ["N", 1.0, 0.3333, 0.4643], ["Ga", 0.1667, 0.6667, 0.4234], ["Ga", 0.3333, 1.0, 0.4234], ["Ga", 0.1667, 0.1667, 0.4234], ["Ga", 0.3333, 0.5, 0.4234], ["Ga", 0.5, 0.8333, 0.4234], ["Ga", 0.5, 0.3333, 0.4234], ["Ga", 0.6667, 0.6667, 0.4234], ["Ga", 0.8333, 1.0, 0.4234], ["Ga", 0.6667, 0.1667, 0.4234], ["Ga", 0.8333, 0.5, 0.4234], ["Ga", 0.0, 0.8333, 0.4234], ["Ga", 1.0, 0.3333, 0.4234], ["N", 0.0, 0.5, 0.41], ["N", 0.1667, 0.8333, 0.41], ["N", 0.0, 0.0, 0.41], ["N", 0.1667, 0.3333, 0.41], ["N", 0.3333, 0.6667, 0.41], ["N", 0.3333, 0.1667, 0.41], ["N", 0.5, 0.5, 0.41], ["N", 0.6667, 0.8333, 0.41], ["N", 0.5, 0.0, 0.41], ["N", 0.6667, 0.3333, 0.41], ["N", 0.8333, 0.6667, 0.41], ["N", 0.8333, 0.1667, 0.41], ["Ga", 0.0, 0.5, 0.3691], ["Ga", 0.1667, 0.8333, 0.3691], ["Ga", 0.0, 0.0, 0.3691], ["Ga", 0.1667, 0.3333, 0.3691], ["Ga", 0.3333, 0.6667, 0.3691], ["Ga", 0.3333, 0.1667, 0.3691], ["Ga", 0.5, 0.5, 0.3691], ["Ga", 0.6667, 0.8333, 0.3691], ["Ga", 0.5, 0.0, 0.3691], ["Ga", 0.6667, 0.3333, 0.3691], ["Ga", 0.8333, 0.6667, 0.3691], ["Ga", 0.8333, 0.1667, 0.3691], ["N", 0.1667, 0.6667, 0.3558], ["N", 0.3333, 1.0, 0.3558], ["N", 0.1667, 0.1667, 0.3558], ["N", 0.3333, 0.5, 0.3558], ["N", 0.5, 0.8333, 0.3558], ["N", 0.5, 0.3333, 0.3558], ["N", 0.6667, 0.6667, 0.3558], ["N", 0.8333, 1.0, 0.3558], ["N", 0.6667, 0.1667, 0.3558], ["N", 0.8333, 0.5, 0.3558], ["N", 0.0, 0.8333, 0.3558], ["N", 1.0, 0.3333, 0.3558], ["H", 0.3333, 1.0, 0.3344], ["H", 0.1667, 0.1667, 0.3344], ["H", 0.3333, 0.5, 0.3344], ["H", 0.5, 0.8333, 0.3344], ["H", 0.6667, 0.6667, 0.3344], ["H", 0.6667, 0.1667, 0.3344], ["H", 0.8333, 0.5, 0.3344], ["H", 0.0, 0.8333, 0.3344], ["H", 1.0, 0.3333, 0.3344], ["Ga", 0.9986, 0.501, 0.9988], ["Ga", 0.1676, 0.8353, 0.0017], ["Ga", 0.0023, 0.998, 0.999], ["Ga", 0.1695, 0.3339, 0.999], ["Ga", 0.3356, 0.6686, 0.9995], ["Ga", 0.3335, 0.1674, 0.0002], ["Ga", 0.5038, 0.5011, 0.9972], ["Ga", 0.6702, 0.8358, 0.0035], ["Ga", 0.5035, 0.0003, 0.0006], ["Ga", 0.668, 0.3327, 0.0016], ["Ga", 0.8336, 0.6683, 0.999], ["Ga", 0.8369, 0.1676, 0.001], ["N", 0.1682, 0.6671, 0.0125], ["N", 0.3383, 0.0034, 0.0137], ["N", 0.1678, 0.1668, 0.0134], ["N", 0.3369, 0.5014, 0.0117], ["N", 0.4993, 0.8336, 0.0146], ["N", 0.5002, 0.335, 0.013], ["N", 0.6642, 0.6645, 0.0134], ["N", 0.8398, 0.0025, 0.0141], ["N", 0.6691, 0.1653, 0.0143], ["N", 0.8325, 0.5021, 0.0136], ["N", 0.9989, 0.8327, 0.014], ["N", 0.0052, 0.3373, 0.0133], ["Ga", 0.1667, 0.6662, 0.0537], ["Ga", 0.3344, 0.001, 0.0543], ["Ga", 0.1666, 0.1666, 0.0539], ["Ga", 0.3343, 0.5001, 0.0532], ["Ga", 0.4992, 0.8333, 0.0547], ["Ga", 0.4999, 0.334, 0.0538], ["Ga", 0.666, 0.6651, 0.054], ["Ga", 0.8353, 0.0011, 0.0545], ["Ga", 0.667, 0.1661, 0.0546], ["Ga", 0.8337, 0.5009, 0.054], ["Ga", 0.9992, 0.8333, 0.0542], ["Ga", 0.0014, 0.3345, 0.0538], ["N", 0.0, 0.5, 0.0676], ["N", 0.1667, 0.8333, 0.0676], ["N", 0.0, 0.0, 0.0676], ["N", 0.1667, 0.3333, 0.0676], ["N", 0.3333, 0.6667, 0.0676], ["N", 0.3333, 0.1667, 0.0676], ["N", 0.5, 0.5, 0.0676], ["N", 0.6667, 0.8333, 0.0676], ["N", 0.5, 0.0, 0.0676], ["N", 0.6667, 0.3333, 0.0676], ["N", 0.8333, 0.6667, 0.0676], ["N", 0.8333, 0.1667, 0.0676], ["Ga", 0.0, 0.5, 0.1085], ["Ga", 0.1667, 0.8333, 0.1085], ["Ga", 0.0, 0.0, 0.1085], ["Ga", 0.1667, 0.3333, 0.1085], ["Ga", 0.3333, 0.6667, 0.1085], ["Ga", 0.3333, 0.1667, 0.1085], ["Ga", 0.5, 0.5, 0.1085], ["Ga", 0.6667, 0.8333, 0.1085], ["Ga", 0.5, 0.0, 0.1085], ["Ga", 0.6667, 0.3333, 0.1085], ["Ga", 0.8333, 0.6667, 0.1085], ["Ga", 0.8333, 0.1667, 0.1085], ["N", 0.1667, 0.6667, 0.1219], ["N", 0.3333, 1.0, 0.1219], ["N", 0.1667, 0.1667, 0.1219], ["N", 0.3333, 0.5, 0.1219], ["N", 0.5, 0.8333, 0.1219], ["N", 0.5, 0.3333, 0.1219], ["N", 0.6667, 0.6667, 0.1219], ["N", 0.8333, 1.0, 0.1219], ["N", 0.6667, 0.1667, 0.1219], ["N", 0.8333, 0.5, 0.1219], ["N", 0.0, 0.8333, 0.1219], ["N", 1.0, 0.3333, 0.1219], ["Ga", 0.1667, 0.6667, 0.1628], ["Ga", 0.3333, 1.0, 0.1628], ["Ga", 0.1667, 0.1667, 0.1628], ["Ga", 0.3333, 0.5, 0.1628], ["Ga", 0.5, 0.8333, 0.1628], ["Ga", 0.5, 0.3333, 0.1628], ["Ga", 0.6667, 0.6667, 0.1628], ["Ga", 0.8333, 1.0, 0.1628], ["Ga", 0.6667, 0.1667, 0.1628], ["Ga", 0.8333, 0.5, 0.1628], ["Ga", 0.0, 0.8333, 0.1628], ["Ga", 1.0, 0.3333, 0.1628], ["N", 0.0, 0.5, 0.1761], ["N", 0.1667, 0.8333, 0.1761], ["N", 0.0, 0.0, 0.1761], ["N", 0.1667, 0.3333, 0.1761], ["N", 0.3333, 0.6667, 0.1761], ["N", 0.3333, 0.1667, 0.1761], ["N", 0.5, 0.5, 0.1761], ["N", 0.6667, 0.8333, 0.1761], ["N", 0.5, 0.0, 0.1761], ["N", 0.6667, 0.3333, 0.1761], ["N", 0.8333, 0.6667, 0.1761], ["N", 0.8333, 0.1667, 0.1761], ["Ga", 0.0, 0.5, 0.217], ["Ga", 0.1667, 0.8333, 0.217], ["Ga", 0.0, 0.0, 0.217], ["Ga", 0.1667, 0.3333, 0.217], ["Ga", 0.3333, 0.6667, 0.217], ["Ga", 0.3333, 0.1667, 0.217], ["Ga", 0.5, 0.5, 0.217], ["Ga", 0.6667, 0.8333, 0.217], ["Ga", 0.5, 0.0, 0.217], ["Ga", 0.6667, 0.3333, 0.217], ["Ga", 0.8333, 0.6667, 0.217], ["Ga", 0.8333, 0.1667, 0.217], ["N", 0.1667, 0.6667, 0.2304], ["N", 0.3333, 1.0, 0.2304], ["N", 0.1667, 0.1667, 0.2304], ["N", 0.3333, 0.5, 0.2304], ["N", 0.5, 0.8333, 0.2304], ["N", 0.5, 0.3333, 0.2304], ["N", 0.6667, 0.6667, 0.2304], ["N", 0.8333, 1.0, 0.2304], ["N", 0.6667, 0.1667, 0.2304], ["N", 0.8333, 0.5, 0.2304], ["N", 0.0, 0.8333, 0.2304], ["N", 1.0, 0.3333, 0.2304], ["H", 0.3333, 1.0, 0.2517], ["H", 0.1667, 0.1667, 0.2517], ["H", 0.3333, 0.5, 0.2517], ["H", 0.5, 0.8333, 0.2517], ["H", 0.6667, 0.6667, 0.2517], ["H", 0.6667, 0.1667, 0.2517], ["H", 0.8333, 0.5, 0.2517], ["H", 0.0, 0.8333, 0.2517], ["H", 1.0, 0.3333, 0.2517], ["Ta", 0.7359, 0.8772, 0.8911], ["Sn", 0.6298, 0.9004, 0.8105], ["Sn", 0.4705, 0.4326, 0.8304], ["O", 0.1703, 0.0328, 0.8677], ["O", 0.6708, 0.2159, 0.9151], ["Sn", 0.0334, 0.1984, 0.6516], ["O", 0.9819, 0.3214, 0.9164], ["O", 0.667, 0.872, 0.9663], ["Sn", 0.8299, 0.3303, 0.6467], ["O", 0.9763, 0.5097, 0.9616], ["O", 0.4892, 0.4992, 0.6236], ["O", 0.2514, 0.9719, 0.8123], ["O", 0.3298, 0.0141, 0.9191], ["O", 0.7904, 0.8739, 0.7988], ["O", 0.8683, 0.1955, 0.6239], ["O", 0.1809, 0.3263, 0.9602], ["O", 0.3381, 0.6661, 0.6276], ["O", 0.7211, 0.7502, 0.679], ["O", 0.1698, 0.8789, 0.9652], ["O", 0.9219, 0.6163, 0.7371], ["O", 0.5063, 0.996, 0.9606], ["O", 0.1709, 0.8022, 0.6249], ["O", 0.8365, 0.0032, 0.9185], ["O", 0.6072, 0.4579, 0.7169], ["O", 0.4672, 0.978, 0.6252], ["O", 0.4267, 0.8623, 0.8244], ["O", 0.9894, 0.8087, 0.6705], ["O", 0.4966, 0.7137, 0.7936], ["O", 0.2036, 0.8462, 0.7226], ["O", 0.1599, 0.3573, 0.6229], ["O", 0.923, 0.2689, 0.6761], ["Sn", 0.3383, 0.4889, 0.646], ["Ta", 0.5802, 0.7602, 0.699], ["O", 0.6559, 0.1826, 0.6668], ["O", 0.531, 0.0701, 0.715], ["O", 0.8986, 0.9994, 0.8662], ["Ta", 0.524, 0.8337, 0.9428], ["Sn", 0.7864, 0.4706, 0.7134], ["O", 0.2558, 0.4998, 0.7811], ["Sn", 0.4543, 0.8832, 0.8681], ["O", 0.4813, 0.3056, 0.6691], ["Ta", 0.333, 0.0726, 0.8444], ["O", 0.8791, 0.7073, 0.625], ["O", 0.107, 0.3054, 0.861], ["O", 0.3358, 0.4626, 0.9034], ["Sn", 0.2897, 0.6625, 0.8028], ["O", 0.443, 0.5625, 0.6826], ["Sn", 0.7001, 0.6251, 0.9319], ["O", 0.5898, 0.7252, 0.9209], ["O", 0.7761, 0.3082, 0.8661], ["O", 0.697, 0.9526, 0.7076], ["Sn", 0.2462, 0.5005, 0.8719], ["O", 0.6081, 0.3976, 0.8509], ["O", 0.9388, 0.7368, 0.8235], ["Sn", 0.124, 0.7361, 0.887], ["Sn", 0.6562, 0.3584, 0.8891], ["Sn", 0.7305, 0.1415, 0.7018], ["O", 0.3396, 0.3978, 0.7372], ["Sn", 0.4055, 0.3699, 0.7018], ["O", 0.0332, 0.8698, 0.7694], ["Ta", 0.1602, 0.9804, 0.9359], ["O", 0.9717, 0.5051, 0.6249], ["O", 0.1713, 0.696, 0.6702], ["O", 0.4806, 0.3021, 0.9128], ["O", 0.2817, 0.6879, 0.8897], ["O", 0.5241, 0.4643, 0.7916], ["Sn", 0.8445, 0.347, 0.9397], ["Sn", 0.4393, 0.5432, 0.7651], ["Ta", 0.3485, 0.0296, 0.716], ["O", 0.3672, 0.6978, 0.9608], ["O", 0.8556, 0.1884, 0.963], ["Ta", 0.8581, 0.8597, 0.651], ["O", 0.5019, 0.1683, 0.8135], ["O", 0.8266, 0.711, 0.9627], ["O", 0.5457, 0.6906, 0.7348], ["O", 0.3761, 0.0793, 0.7562], ["O", 0.9181, 0.0215, 0.6724], ["Ta", 0.3412, 0.8267, 0.6515], ["O", 0.8634, 0.505, 0.6724], ["O", 0.0276, 0.0239, 0.9605], ["O", 0.0555, 0.8248, 0.9126], ["O", 0.4598, 0.8086, 0.6767], ["O", 0.2974, 0.1593, 0.7081], ["O", 0.5593, 0.9183, 0.9046], ["O", 0.3013, 0.8122, 0.7728], ["O", 0.8195, 0.3975, 0.8126], ["Ta", 0.0784, 0.1267, 0.8551], ["O", 0.6558, 0.3039, 0.6237], ["Ta", 0.4173, 0.0042, 0.7861], ["O", 0.3405, 0.1753, 0.9605], ["Sn", 0.0975, 0.7376, 0.7558], ["O", 0.0131, 0.0263, 0.6254], ["O", 0.7343, 0.1002, 0.826], ["Ta", 0.6898, 0.2378, 0.8322], ["O", 0.508, 0.0969, 0.8617], ["O", 0.7227, 0.8445, 0.6247], ["O", 0.6624, 0.3066, 0.9637], ["O", 0.8013, 0.3087, 0.7249], ["O", 0.3557, 0.1598, 0.6214], ["Sn", 0.9775, 0.572, 0.8274], ["Sn", 0.5009, 0.1581, 0.9395], ["O", 0.0572, 0.073, 0.8174], ["Ta", 0.4821, 0.1713, 0.648], ["O", 0.618, 0.8548, 0.8562], ["Sn", 0.3368, 0.3427, 0.9333], ["O", 0.3162, 0.2408, 0.8408], ["O", 0.4015, 0.5528, 0.8447], ["O", 0.5832, 0.0062, 0.7802], ["O", 0.2258, 0.3207, 0.6715], ["O", 0.5118, 0.4917, 0.9569], ["O", 0.779, 0.7363, 0.894], ["O", 0.2718, 0.8855, 0.8641], ["O", 0.0807, 0.6271, 0.7913], ["O", 0.7718, 0.4991, 0.9176], ["Sn", 0.9987, 0.1728, 0.9374], ["O", 0.1602, 0.1566, 0.9175], ["Ta", 0.0092, 0.6764, 0.6512], ["Ta", 0.962, 0.8867, 0.8027], ["O", 0.358, 0.9976, 0.6709], ["O", 0.9631, 0.5877, 0.8686], ["O", 0.1684, 0.58, 0.8383]]}, "structure_after_r2scan": {"lattice_angstrom": [[9.567, 5.524, 0.0], [-9.567, 5.524, 0.0], [0.0, 0.0, 47.867]], "sites_fractional": [["Ga", 0.9978, 0.4974, 0.586], ["Ga", 0.1669, 0.8307, 0.5864], ["Ga", 0.0029, 0.0021, 0.587], ["Ga", 0.1646, 0.3339, 0.5845], ["Ga", 0.3338, 0.6632, 0.5869], ["Ga", 0.3335, 0.1646, 0.5841], ["Ga", 0.4996, 0.4976, 0.5859], ["Ga", 0.6729, 0.8319, 0.5877], ["Ga", 0.4971, 0.9945, 0.5863], ["Ga", 0.6634, 0.329, 0.5853], ["Ga", 0.8357, 0.6681, 0.5866], ["Ga", 0.8356, 0.1645, 0.5856], ["N", 0.167, 0.6631, 0.5732], ["N", 0.3319, 0.9949, 0.5721], ["N", 0.1676, 0.1678, 0.5726], ["N", 0.3331, 0.4998, 0.5724], ["N", 0.5029, 0.8296, 0.5742], ["N", 0.5005, 0.3321, 0.5719], ["N", 0.6683, 0.6646, 0.5731], ["N", 0.8355, 0.9991, 0.5727], ["N", 0.6653, 0.1611, 0.573], ["N", 0.8309, 0.4986, 0.5731], ["N", 0.0032, 0.8353, 0.5731], ["N", 0.9985, 0.3338, 0.5718], ["Ga", 0.1669, 0.6661, 0.5322], ["Ga", 0.333, 0.9988, 0.5317], ["Ga", 0.1663, 0.1664, 0.5318], ["Ga", 0.3335, 0.5004, 0.5318], ["Ga", 0.5009, 0.8328, 0.5327], ["Ga", 0.5004, 0.3337, 0.5316], ["Ga", 0.6672, 0.6667, 0.5324], ["Ga", 0.8336, 0.9997, 0.5322], ["Ga", 0.6664, 0.1656, 0.5321], ["Ga", 0.8329, 0.5002, 0.5322], ["Ga", 0.0007, 0.834, 0.5323], ["Ga", 0.9996, 0.3337, 0.5315], ["N", 0.0, 0.5, 0.5185], ["N", 0.1667, 0.8333, 0.5185], ["N", 0.0, 0.0, 0.5185], ["N", 0.1667, 0.3333, 0.5185], ["N", 0.3333, 0.6667, 0.5185], ["N", 0.3333, 0.1667, 0.5185], ["N", 0.5, 0.5, 0.5185], ["N", 0.6667, 0.8333, 0.5185], ["N", 0.5, 0.0, 0.5185], ["N", 0.6667, 0.3333, 0.5185], ["N", 0.8333, 0.6667, 0.5185], ["N", 0.8333, 0.1667, 0.5185], ["Ga", 0.0, 0.5, 0.4776], ["Ga", 0.1667, 0.8333, 0.4776], ["Ga", 0.0, 0.0, 0.4776], ["Ga", 0.1667, 0.3333, 0.4776], ["Ga", 0.3333, 0.6667, 0.4776], ["Ga", 0.3333, 0.1667, 0.4776], ["Ga", 0.5, 0.5, 0.4776], ["Ga", 0.6667, 0.8333, 0.4776], ["Ga", 0.5, 0.0, 0.4776], ["Ga", 0.6667, 0.3333, 0.4776], ["Ga", 0.8333, 0.6667, 0.4776], ["Ga", 0.8333, 0.1667, 0.4776], ["N", 0.1667, 0.6667, 0.4643], ["N", 0.3333, 1.0, 0.4643], ["N", 0.1667, 0.1667, 0.4643], ["N", 0.3333, 0.5, 0.4643], ["N", 0.5, 0.8333, 0.4643], ["N", 0.5, 0.3333, 0.4643], ["N", 0.6667, 0.6667, 0.4643], ["N", 0.8333, 1.0, 0.4643], ["N", 0.6667, 0.1667, 0.4643], ["N", 0.8333, 0.5, 0.4643], ["N", 0.0, 0.8333, 0.4643], ["N", 1.0, 0.3333, 0.4643], ["Ga", 0.1667, 0.6667, 0.4234], ["Ga", 0.3333, 1.0, 0.4234], ["Ga", 0.1667, 0.1667, 0.4234], ["Ga", 0.3333, 0.5, 0.4234], ["Ga", 0.5, 0.8333, 0.4234], ["Ga", 0.5, 0.3333, 0.4234], ["Ga", 0.6667, 0.6667, 0.4234], ["Ga", 0.8333, 1.0, 0.4234], ["Ga", 0.6667, 0.1667, 0.4234], ["Ga", 0.8333, 0.5, 0.4234], ["Ga", 0.0, 0.8333, 0.4234], ["Ga", 1.0, 0.3333, 0.4234], ["N", 0.0, 0.5, 0.41], ["N", 0.1667, 0.8333, 0.41], ["N", 0.0, 0.0, 0.41], ["N", 0.1667, 0.3333, 0.41], ["N", 0.3333, 0.6667, 0.41], ["N", 0.3333, 0.1667, 0.41], ["N", 0.5, 0.5, 0.41], ["N", 0.6667, 0.8333, 0.41], ["N", 0.5, 0.0, 0.41], ["N", 0.6667, 0.3333, 0.41], ["N", 0.8333, 0.6667, 0.41], ["N", 0.8333, 0.1667, 0.41], ["Ga", 0.0, 0.5, 0.3691], ["Ga", 0.1667, 0.8333, 0.3691], ["Ga", 0.0, 0.0, 0.3691], ["Ga", 0.1667, 0.3333, 0.3691], ["Ga", 0.3333, 0.6667, 0.3691], ["Ga", 0.3333, 0.1667, 0.3691], ["Ga", 0.5, 0.5, 0.3691], ["Ga", 0.6667, 0.8333, 0.3691], ["Ga", 0.5, 0.0, 0.3691], ["Ga", 0.6667, 0.3333, 0.3691], ["Ga", 0.8333, 0.6667, 0.3691], ["Ga", 0.8333, 0.1667, 0.3691], ["N", 0.1667, 0.6667, 0.3558], ["N", 0.3333, 1.0, 0.3558], ["N", 0.1667, 0.1667, 0.3558], ["N", 0.3333, 0.5, 0.3558], ["N", 0.5, 0.8333, 0.3558], ["N", 0.5, 0.3333, 0.3558], ["N", 0.6667, 0.6667, 0.3558], ["N", 0.8333, 1.0, 0.3558], ["N", 0.6667, 0.1667, 0.3558], ["N", 0.8333, 0.5, 0.3558], ["N", 0.0, 0.8333, 0.3558], ["N", 1.0, 0.3333, 0.3558], ["H", 0.3333, 1.0, 0.3344], ["H", 0.1667, 0.1667, 0.3344], ["H", 0.3333, 0.5, 0.3344], ["H", 0.5, 0.8333, 0.3344], ["H", 0.6667, 0.6667, 0.3344], ["H", 0.6667, 0.1667, 0.3344], ["H", 0.8333, 0.5, 0.3344], ["H", 0.0, 0.8333, 0.3344], ["H", 1.0, 0.3333, 0.3344], ["Ga", 0.9961, 0.5013, 0.9985], ["Ga", 0.1655, 0.8365, 0.0016], ["Ga", 0.9998, 0.9989, 0.9991], ["Ga", 0.1661, 0.3337, 0.999], ["Ga", 0.3331, 0.6686, 0.9999], ["Ga", 0.3313, 0.1684, 0.0004], ["Ga", 0.5011, 0.5012, 0.9975], ["Ga", 0.6678, 0.8365, 0.0033], ["Ga", 0.501, 0.001, 0.0008], ["Ga", 0.6657, 0.3332, 0.0017], ["Ga", 0.8309, 0.6688, 0.9991], ["Ga", 0.8345, 0.1681, 0.0009], ["N", 0.1657, 0.6678, 0.0124], ["N", 0.3361, 0.0042, 0.0137], ["N", 0.1655, 0.1672, 0.0133], ["N", 0.3344, 0.5011, 0.0117], ["N", 0.4972, 0.8344, 0.0146], ["N", 0.4984, 0.3357, 0.0131], ["N", 0.662, 0.6654, 0.0133], ["N", 0.8374, 0.0031, 0.0139], ["N", 0.6672, 0.1658, 0.0142], ["N", 0.8307, 0.5026, 0.0135], ["N", 0.9968, 0.8334, 0.0138], ["N", 0.0026, 0.3375, 0.0131], ["Ga", 0.1662, 0.6663, 0.0537], ["Ga", 0.3342, 0.001, 0.0544], ["Ga", 0.1662, 0.1667, 0.0539], ["Ga", 0.3339, 0.4999, 0.0534], ["Ga", 0.4991, 0.8335, 0.0548], ["Ga", 0.4996, 0.3341, 0.054], ["Ga", 0.6658, 0.6653, 0.0541], ["Ga", 0.8351, 0.0012, 0.0545], ["Ga", 0.6668, 0.1662, 0.0546], ["Ga", 0.8335, 0.501, 0.054], ["Ga", 0.9988, 0.8334, 0.0542], ["Ga", 0.001, 0.3345, 0.0538], ["N", 0.0, 0.5, 0.0676], ["N", 0.1667, 0.8333, 0.0676], ["N", 0.0, 0.0, 0.0676], ["N", 0.1667, 0.3333, 0.0676], ["N", 0.3333, 0.6667, 0.0676], ["N", 0.3333, 0.1667, 0.0676], ["N", 0.5, 0.5, 0.0676], ["N", 0.6667, 0.8333, 0.0676], ["N", 0.5, 0.0, 0.0676], ["N", 0.6667, 0.3333, 0.0676], ["N", 0.8333, 0.6667, 0.0676], ["N", 0.8333, 0.1667, 0.0676], ["Ga", 0.0, 0.5, 0.1085], ["Ga", 0.1667, 0.8333, 0.1085], ["Ga", 0.0, 0.0, 0.1085], ["Ga", 0.1667, 0.3333, 0.1085], ["Ga", 0.3333, 0.6667, 0.1085], ["Ga", 0.3333, 0.1667, 0.1085], ["Ga", 0.5, 0.5, 0.1085], ["Ga", 0.6667, 0.8333, 0.1085], ["Ga", 0.5, 0.0, 0.1085], ["Ga", 0.6667, 0.3333, 0.1085], ["Ga", 0.8333, 0.6667, 0.1085], ["Ga", 0.8333, 0.1667, 0.1085], ["N", 0.1667, 0.6667, 0.1219], ["N", 0.3333, 1.0, 0.1219], ["N", 0.1667, 0.1667, 0.1219], ["N", 0.3333, 0.5, 0.1219], ["N", 0.5, 0.8333, 0.1219], ["N", 0.5, 0.3333, 0.1219], ["N", 0.6667, 0.6667, 0.1219], ["N", 0.8333, 1.0, 0.1219], ["N", 0.6667, 0.1667, 0.1219], ["N", 0.8333, 0.5, 0.1219], ["N", 0.0, 0.8333, 0.1219], ["N", 1.0, 0.3333, 0.1219], ["Ga", 0.1667, 0.6667, 0.1628], ["Ga", 0.3333, 1.0, 0.1628], ["Ga", 0.1667, 0.1667, 0.1628], ["Ga", 0.3333, 0.5, 0.1628], ["Ga", 0.5, 0.8333, 0.1628], ["Ga", 0.5, 0.3333, 0.1628], ["Ga", 0.6667, 0.6667, 0.1628], ["Ga", 0.8333, 1.0, 0.1628], ["Ga", 0.6667, 0.1667, 0.1628], ["Ga", 0.8333, 0.5, 0.1628], ["Ga", 0.0, 0.8333, 0.1628], ["Ga", 1.0, 0.3333, 0.1628], ["N", 0.0, 0.5, 0.1761], ["N", 0.1667, 0.8333, 0.1761], ["N", 0.0, 0.0, 0.1761], ["N", 0.1667, 0.3333, 0.1761], ["N", 0.3333, 0.6667, 0.1761], ["N", 0.3333, 0.1667, 0.1761], ["N", 0.5, 0.5, 0.1761], ["N", 0.6667, 0.8333, 0.1761], ["N", 0.5, 0.0, 0.1761], ["N", 0.6667, 0.3333, 0.1761], ["N", 0.8333, 0.6667, 0.1761], ["N", 0.8333, 0.1667, 0.1761], ["Ga", 0.0, 0.5, 0.217], ["Ga", 0.1667, 0.8333, 0.217], ["Ga", 0.0, 0.0, 0.217], ["Ga", 0.1667, 0.3333, 0.217], ["Ga", 0.3333, 0.6667, 0.217], ["Ga", 0.3333, 0.1667, 0.217], ["Ga", 0.5, 0.5, 0.217], ["Ga", 0.6667, 0.8333, 0.217], ["Ga", 0.5, 0.0, 0.217], ["Ga", 0.6667, 0.3333, 0.217], ["Ga", 0.8333, 0.6667, 0.217], ["Ga", 0.8333, 0.1667, 0.217], ["N", 0.1667, 0.6667, 0.2304], ["N", 0.3333, 1.0, 0.2304], ["N", 0.1667, 0.1667, 0.2304], ["N", 0.3333, 0.5, 0.2304], ["N", 0.5, 0.8333, 0.2304], ["N", 0.5, 0.3333, 0.2304], ["N", 0.6667, 0.6667, 0.2304], ["N", 0.8333, 1.0, 0.2304], ["N", 0.6667, 0.1667, 0.2304], ["N", 0.8333, 0.5, 0.2304], ["N", 0.0, 0.8333, 0.2304], ["N", 1.0, 0.3333, 0.2304], ["H", 0.3333, 1.0, 0.2517], ["H", 0.1667, 0.1667, 0.2517], ["H", 0.3333, 0.5, 0.2517], ["H", 0.5, 0.8333, 0.2517], ["H", 0.6667, 0.6667, 0.2517], ["H", 0.6667, 0.1667, 0.2517], ["H", 0.8333, 0.5, 0.2517], ["H", 0.0, 0.8333, 0.2517], ["H", 1.0, 0.3333, 0.2517], ["Ta", 0.7205, 0.8692, 0.8904], ["Sn", 0.6047, 0.8807, 0.8109], ["Sn", 0.4451, 0.4182, 0.8304], ["O", 0.1458, 0.0186, 0.8669], ["O", 0.6612, 0.2139, 0.9149], ["Sn", 0.0293, 0.1887, 0.6514], ["O", 0.9736, 0.3198, 0.9157], ["O", 0.6614, 0.8711, 0.9661], ["Sn", 0.8264, 0.3196, 0.6465], ["O", 0.9714, 0.5048, 0.9613], ["O", 0.4861, 0.4895, 0.6234], ["O", 0.2304, 0.9562, 0.8126], ["O", 0.3215, 0.0167, 0.9187], ["O", 0.7631, 0.8531, 0.7983], ["O", 0.8661, 0.1874, 0.6236], ["O", 0.1718, 0.3236, 0.9601], ["O", 0.3358, 0.6585, 0.6273], ["O", 0.7152, 0.7398, 0.6788], ["O", 0.166, 0.8791, 0.965], ["O", 0.9094, 0.5999, 0.7353], ["O", 0.4987, 0.9955, 0.9605], ["O", 0.1666, 0.7947, 0.6248], ["O", 0.8262, 0.0019, 0.9167], ["O", 0.5956, 0.4459, 0.7172], ["O", 0.4621, 0.9688, 0.6249], ["O", 0.3999, 0.8389, 0.8252], ["O", 0.9819, 0.7958, 0.6707], ["O", 0.4716, 0.6965, 0.7934], ["O", 0.194, 0.8305, 0.7225], ["O", 0.1571, 0.3503, 0.6231], ["O", 0.9211, 0.2604, 0.6758], ["Sn", 0.3358, 0.4794, 0.6456], ["Ta", 0.5733, 0.7485, 0.6988], ["O", 0.6517, 0.1681, 0.6662], ["O", 0.5223, 0.0546, 0.7155], ["O", 0.8769, 0.9822, 0.8637], ["Ta", 0.5159, 0.8332, 0.9432], ["Sn", 0.7723, 0.4552, 0.712], ["O", 0.2319, 0.4854, 0.7796], ["Sn", 0.4304, 0.8654, 0.8683], ["O", 0.4796, 0.2929, 0.6699], ["Ta", 0.3122, 0.0579, 0.8445], ["O", 0.8759, 0.7013, 0.6247], ["O", 0.0844, 0.2879, 0.8611], ["O", 0.3206, 0.4562, 0.9033], ["Sn", 0.2643, 0.6426, 0.803], ["O", 0.4382, 0.5516, 0.6822], ["Sn", 0.6908, 0.6218, 0.9321], ["O", 0.5807, 0.7228, 0.921], ["O", 0.7542, 0.2954, 0.8653], ["O", 0.6918, 0.9405, 0.7078], ["Sn", 0.2186, 0.4825, 0.8726], ["O", 0.5839, 0.388, 0.8515], ["O", 0.9187, 0.7226, 0.8226], ["Sn", 0.0969, 0.7207, 0.8862], ["Sn", 0.6474, 0.3581, 0.8888], ["Sn", 0.7219, 0.1275, 0.7017], ["O", 0.324, 0.3844, 0.7362], ["Sn", 0.3957, 0.3563, 0.7013], ["O", 0.0087, 0.8504, 0.7681], ["Ta", 0.1501, 0.976, 0.9356], ["O", 0.9674, 0.4959, 0.6248], ["O", 0.1666, 0.6853, 0.6696], ["O", 0.4747, 0.3055, 0.9131], ["O", 0.2538, 0.671, 0.8894], ["O", 0.4992, 0.4515, 0.7917], ["Sn", 0.8358, 0.344, 0.9396], ["Sn", 0.4173, 0.5296, 0.7642], ["Ta", 0.339, 0.0124, 0.7147], ["O", 0.3612, 0.6964, 0.9611], ["O", 0.8481, 0.1853, 0.9625], ["Ta", 0.8527, 0.8497, 0.6508], ["O", 0.4791, 0.1532, 0.8136], ["O", 0.8202, 0.7048, 0.9625], ["O", 0.5305, 0.6779, 0.7346], ["O", 0.3596, 0.062, 0.7555], ["O", 0.9133, 0.0115, 0.6723], ["Ta", 0.3365, 0.815, 0.6508], ["O", 0.8551, 0.4931, 0.6717], ["O", 0.0176, 0.0199, 0.9603], ["O", 0.0435, 0.8171, 0.913], ["O", 0.4557, 0.7989, 0.6765], ["O", 0.2924, 0.1463, 0.7082], ["O", 0.5411, 0.9082, 0.9042], ["O", 0.278, 0.7956, 0.7737], ["O", 0.7936, 0.3782, 0.812], ["Ta", 0.0567, 0.1117, 0.8526], ["O", 0.6522, 0.2941, 0.6237], ["Ta", 0.394, 0.9881, 0.7859], ["O", 0.3355, 0.1767, 0.9607], ["Sn", 0.0789, 0.7223, 0.755], ["O", 0.0098, 0.0187, 0.6256], ["O", 0.7128, 0.0819, 0.8265], ["Ta", 0.6655, 0.2176, 0.832], ["O", 0.4871, 0.078, 0.8612], ["O", 0.7182, 0.8374, 0.6247], ["O", 0.6558, 0.305, 0.9638], ["O", 0.7903, 0.2959, 0.724], ["O", 0.3535, 0.1541, 0.6215], ["Sn", 0.9515, 0.5543, 0.8262], ["Sn", 0.493, 0.1583, 0.9395], ["O", 0.0354, 0.0565, 0.8149], ["Ta", 0.4786, 0.1606, 0.6477], ["O", 0.5951, 0.8368, 0.8563], ["Sn", 0.3279, 0.3407, 0.9335], ["O", 0.2919, 0.2249, 0.8399], ["O", 0.3707, 0.5344, 0.8444], ["O", 0.5601, 0.9883, 0.7812], ["O", 0.2239, 0.3085, 0.671], ["O", 0.5039, 0.4909, 0.9571], ["O", 0.7665, 0.7299, 0.8942], ["O", 0.2498, 0.8725, 0.8648], ["O", 0.0546, 0.6063, 0.7902], ["O", 0.7663, 0.4979, 0.9173], ["Sn", 0.9895, 0.1693, 0.9367], ["O", 0.1525, 0.1532, 0.9178], ["Ta", 0.0042, 0.6666, 0.6508], ["Ta", 0.9364, 0.8686, 0.8011], ["O", 0.3523, 0.986, 0.6706], ["O", 0.9349, 0.5756, 0.8675], ["O", 0.1387, 0.5593, 0.8379]]}, "definitions": "The barrier for holes is the channel's valence edge less the insulator's, and that for electrons is the insulator's conduction edge less the channel's. By our own rule, the glass's valence edge passes over one filled level for every 20 anions, which in oxides usually puts it 0.2 to 0.7 eV under the highest, and with nitrogen can put it further. Its conduction edge passes over up to as many empty levels that are spread over fewer than ten atoms.", "run_times": ["r²SCAN and HSE06 on the channel's crystal (4 atoms): 11 s on 16 vCPUs (Intel Xeon).", "melt, quench and vibrations of the glass with PET-MAD, 6 runs (112 atoms): 1,865 to 2,452 s each on 4 vCPUs (AMD EPYC).", "r²SCAN relaxation of the glass in the DFT code, 6 runs (112 atoms): 153 to 952 s each on 16 vCPUs (AMD EPYC, Intel Xeon).", "levels of the glass in the DFT code, once with HSE06 and twice with dielectric-dependent PBE0, 6 runs (112 atoms): 381 to 1,181 s each on 16 vCPUs (AMD EPYC, Intel Xeon).", "melt and quench of the insulator on the channel with PET-MAD, 10 runs (289 atoms): 786 to 1,802 s each on 16 vCPUs (AMD EPYC, Intel Xeon).", "r²SCAN relaxation of the stack in the DFT code, 10 runs (379 atoms): 416 to 886 s each on 16 vCPUs (AMD EPYC, Intel Xeon)."]}